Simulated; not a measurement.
{"formula": "ErCuGe", "space_group": "P6_3mc", "property": "surface energy and work function", "of": {"face": "(0 0 0 1)", "terminations": ["Cu, with Ge at 0.46 Å beneath it as cut", "Er, with Ge at 1.59 Å beneath it as cut"]}, "method": {"name": "r²SCAN on a slab", "program": "our DFT code", "known_error": "In our r²SCAN tests, work functions were 0.2 eV too low on average and up to 0.7 (37 faces of 16 crystals), and five elements' mean surface energies within 21% of measurement; compounds' are untested."}, "notes": ["The surface stress is rough: in our test on one face of a metal, it went from 0.8 to 1.9 N/m with the mesh and the thickness.", "The cut breaks 19.5 Er–Cu (2.86 Å), 19.5 Er–Ge (3.12 Å) and 6.5 Er–Er (3.55 Å) bonds per nm², besides 6.5 Cu–Ge (3.09 Å) contacts, for the two new faces together.", "The slab's two sides differ, so its energy and stress are their means, and any pair of numbers is in the order of the terminations.", "The slab is bare and stoichiometric. A learned potential (PET-OMat) chose its cut and starting positions, from which r²SCAN relaxed it, with its middle held. A reconstruction may have been missed, and no other thickness was tried.", "The remaining notes are on the crystal's structure and ground state.", "Er is calculated as trivalent, with its 4f electrons held in the core, so their moment and levels are left out. Its PAW file is pslibrary's, regenerated with an added f projector that was set by agreement with VASP."], "values": {"mean_surface_energy_J_per_m2": 1.72, "work_function_eV": [5.04, 3.67], "mean_tensile_surface_stress_averaged_over_directions_N_per_m": 1.3, "outer_atoms_move_out_from_slab_middle_A": [{"Cu": -0.3}, {"Er": -0.05}]}, "structure": {"cell": {"a": 4.21, "c": 7.103}, "sites": [["Er", "2a", 0, 0, 0], ["Cu", "2b", "1/3", "2/3", 0.2109], ["Ge", "2b", "1/3", "2/3", 0.7762]], "relaxed_in": "r²SCAN", "starting_structure": "a calculated one from the Materials Project", "slab": {"atoms": 12, "thickness_A": 14.2, "surface_cell": {"a": 4.21, "b": 4.21, "gamma": 120.0}}}, "ground_state": {"method": "r²SCAN", "program": "our DFT code", "energy_above_hull_meV_per_atom": 0, "magnetic_order_without_4f_moments": "none"}, "notes_on_the_results": {"notes": ["Another cut of this face gives 1.72 J/m², as the mean of its two sides."]}, "run_times": {"this_property": ["The learned potential PET-OMat, first guess at the structure, which DFT may not use (6 atoms): 10 s on 4 vCPUs (AMD EPYC).", "The learned potential PET-OMat, screening and relaxations of candidate slabs, 3 runs (at most 112 atoms): from 35 s (1 face) to 3.2 min (13 faces) on 16 vCPUs, summing to 4.7 min.", "Our DFT code, r²SCAN relaxation in a fixed cell, 2 runs (cell with vacuum): 3.3 min (30 atoms, 36 k-points, 10 steps) and 6.1 min (60 atoms, 20 k-points, 7 steps) on 16 vCPUs (AMD EPYC).", "Our DFT code, r²SCAN single point (30 atoms, 78 k-points, cell with vacuum): 5 s on one H100 GPU.", "Our DFT code, r²SCAN single point, 3 runs: from 20 s (6 atoms, 1,690 k-points) to 5.3 min (12 atoms, 1,092 k-points) on 4 vCPUs, summing to 6.4 min.", "Our DFT code, r²SCAN single point (60 atoms, 42 k-points, cell with vacuum): 4.2 min on 16 vCPUs (AMD EPYC).", "Our DFT code, r²SCAN relaxation in a fixed cell, 4 runs (cell with vacuum): from 15 s (12 atoms, 81 k-points, 4 steps) to 1.7 min (24 atoms, 54 k-points, 5 steps) on 16 vCPUs, summing to 3.4 min.", "Our DFT code, r²SCAN single point, 2 runs: 70 s (12 atoms, 169 k-points, cell with vacuum) and 98 s (6 atoms, 1,872 k-points) on 4 vCPUs (Intel Xeon).", "Our DFT code, r²SCAN single point, 4 runs: from 20 s (12 atoms, 1,040 k-points) to 1.7 min (24 atoms, 104 k-points, cell with vacuum) on 16 vCPUs, summing to 4.0 min.", "Together these used 7.5 vCPU-hours and 5 s of an H100.", "These runs were for 6 cuts of its faces together."]}}